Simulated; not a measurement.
{"formula": "Cs2RbGdF6", "space_group": "Fm-3m", "property": "effective masses", "method": {"name": "r²SCAN without spin–orbit coupling or phonons, as the bare bands' conductivity masses, averaged over each edge's carriers at 300 K", "program": "The DFT code and BoltzTraP2 26.3.1", "known_error": "We have no test on magnets or on bands as narrow as its holes', whose masses depend strongly on the functional, and whose real carriers often hop as small polarons."}, "notes": ["The distance to the next band is the least at one k-point, among the states within 0.1 eV of the edge.", "A density-of-states mass is that of one band with both spins which would hold as many carriers.", "Spin–orbit coupling on its heavy atoms can change the masses markedly.", "The moments are held in their order, which a real crystal may have lost at 300 K. Another order, even of nearly the same energy, can halve or double a heavy mass.", "The remaining notes are on the crystal's structure and ground state.", "The gap of a halide in r²SCAN is typically 25 to 35% too narrow, by our tests.", "r²SCAN can choose the wrong magnetic order, or give one to a crystal that really has none."], "caution": "The crystal's structure or ground state is in some doubt; see the notes after the results.", "values": {"electron_mass_mₑ": 0.52, "electron_density_of_states_mass_mₑ": 0.34, "effective_density_of_conduction_states_at_300_K_per_cm3": 5e+18, "conduction_bottom_at": "Γ", "distance_to_the_next_conduction_band_of_its_spin_eV": 0.15, "distance_to_the_conduction_bottom_of_the_other_spin_eV": 0.06, "hole_mass_mₑ": 7.3, "hole_density_of_states_mass_mₑ": 27, "effective_density_of_valence_states_at_300_K_per_cm3": 3.4e+21, "valence_top_at": "Γ", "distance_to_the_next_valence_band_of_its_spin_eV": 0.0, "distance_to_the_valence_top_of_the_other_spin_eV": 0.92}, "structure": {"cell": {"a": 9.734}, "sites": [["Cs", "8c", 0.25, 0.25, 0.25], ["Rb", "4a", 0, 0, 0], ["Gd", "4b", 0.5, 0.5, 0.5], ["F", "24e", 0.2732, 0, 0]], "relaxed_in": "r²SCAN", "starting_structure": "a calculated one from the Open Quantum Materials Database"}, "ground_state": {"method": "r²SCAN", "program": "dft", "energy_above_hull_meV_per_atom": 17, "magnetic_order": "ferromagnetic", "kind_of_order_is_decided_in_this_method": false}, "notes_on_the_results": {"notes": ["Three bands of one spin meet at the valence top, to within 5 meV.", "The remaining notes are on the crystal's structure and ground state.", "The crystal lies 17 meV per atom above another structure of this formula, one built by analogy with a form of Cs₂RbBiF₆, in space group P2_1/c.", "The magnetic order is undecided, since the lowest states are too close to rank with confidence."]}, "run_times": {"this_property": ["r²SCAN single point with band energies, 3 runs (10 atoms, 6×6×6 k-mesh, spin-polarised): from 17 s (bands at 1 k-point) to 23 s (bands at 16 k-points) on 4 vCPUs (Intel Xeon), summing to 61 s.", "r²SCAN single point with band energies, 4 runs (10 atoms, 6×6×6 k-mesh, spin-polarised): from 17 s to 27 s (both of those: bands at 320 k-points) on 16 vCPUs (Intel Xeon), summing to 80 s.", "BoltzTraP2, band interpolation and Boltzmann transport (10 atoms, 12 bands, 320 irreducible k-points): 9 s on 4 vCPUs (AMD EPYC).", "Together these used 26 vCPU-minutes."]}}